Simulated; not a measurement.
{"series": "Loss of tBu from M(tBu)2 as a radical, in the gas", "what_changes": "the central atom, M", "about": "These values are gathered from the members' own records, and the series may have further members that aren't given here. A pair of members is compared in the methods that have both. The methods disagree on it if two put it in opposite orders, each by more than any stated margin, and it's otherwise too close to tell if one is within that margin. Signs are counted likewise. A percentage is null where the mean size is within the margin. Agreement between methods doesn't show that they're right.", "quantities": [{"quantity": "the reaction's enthalpy at 298 K, in kJ/mol", "methods_and_checks": ["Single points, in Gaussian bases, on PBE0-D3(BJ) structures, with shared vibrational and spin–orbit terms. CCSD(T) is in a triple-zeta basis, with MP2's correction to quadruple zeta. A member may never have been made. The check that follows covers only the members that are marked as within it. On 36 measured main-group bond enthalpies (nearly all to H, halogens or alkyls, and none of them to Ga or In), ωB97M-V is off by a mean of 10 kJ/mol (3.1%), and passes the marks that were set beforehand."], "members": [{"member": "Mg(tBu)2", "ωB97M-V": 191.2, "PBE0-D3(BJ)": 165.5, "r²SCAN-D4": 153.3, "ωB97M(2)": 193.2, "CCSD(T)": 198.2}, {"member": "Zn(tBu)2", "note": "Bonds like this one missed the check: ωB97M-V puts the first bonds of ZnEt2, CdMe2 and HgMe2 15 to 26% over their measured values, and CCSD(T) is high too.", "ωB97M-V": 231.9, "PBE0-D3(BJ)": 211.7, "r²SCAN-D4": 202.4, "ωB97M(2)": 245.0, "CCSD(T)": 255.5}, {"member": "Se(tBu)2", "note": "It's within the check.", "ωB97M-V": 230.1, "PBE0-D3(BJ)": 221.1, "r²SCAN-D4": 207.8, "ωB97M(2)": 244.7, "CCSD(T)": 242.9}, {"member": "Te(tBu)2", "note": "It's within the check. Te(tBu) has a degenerate ground state, whose spin–orbit lowering (about 22 kJ/mol to first order) is treated only roughly, and may be missed in part or wholly. Every method shares that error.", "ωB97M-V": 187.0, "PBE0-D3(BJ)": 179.8, "r²SCAN-D4": 164.0, "ωB97M(2)": 201.9, "CCSD(T)": 201.4}], "agreement": {"margin": 4.0, "all methods": {"on_each_member's_sign": {"agree": 4, "disagree": 0}, "on_each_pair's_order": {"agree": 4, "disagree": 2}}, "PBE0-D3(BJ) against ωB97M-V": {"on_each_member's_sign": {"agree": 4, "disagree": 0}, "on_each_pair's_order": {"agree": 4, "disagree": 1, "too_close_to_tell": 1}, "mean_difference": -15.5, "mean_absolute_difference_as_percent_of_the_mean_size": 7.4, "mean_absolute_difference_in_changes_between_members_as_percent_of_their_mean_size": 38.4}, "r²SCAN-D4 against ωB97M-V": {"on_each_member's_sign": {"agree": 4, "disagree": 0}, "on_each_pair's_order": {"agree": 4, "disagree": 1, "too_close_to_tell": 1}, "mean_difference": -28.2, "mean_absolute_difference_as_percent_of_the_mean_size": 13.4, "mean_absolute_difference_in_changes_between_members_as_percent_of_their_mean_size": 30.7}, "ωB97M(2) against ωB97M-V": {"on_each_member's_sign": {"agree": 4, "disagree": 0}, "on_each_pair's_order": {"agree": 4, "disagree": 1, "too_close_to_tell": 1}, "mean_difference": 11.1, "mean_absolute_difference_as_percent_of_the_mean_size": 5.3, "mean_absolute_difference_in_changes_between_members_as_percent_of_their_mean_size": 23.2}, "CCSD(T) against ωB97M-V": {"on_each_member's_sign": {"agree": 4, "disagree": 0}, "on_each_pair's_order": {"agree": 4, "disagree": 0, "too_close_to_tell": 2}, "mean_difference": 14.5, "mean_absolute_difference_as_percent_of_the_mean_size": 6.9, "mean_absolute_difference_in_changes_between_members_as_percent_of_their_mean_size": 29.6}}}, {"quantity": "the length of the bond that breaks, in Å", "methods_and_checks": ["Relaxed in PBE0-D3(BJ), in the DFT code. On 33 measured gas-phase bond lengths, PBE0-D3(BJ) is off by a mean of 0.009 Å (0.5%), and passes the marks that were set beforehand."], "members": [{"member": "Mg(tBu)2", "PBE0-D3(BJ)": 2.13}, {"member": "Zn(tBu)2", "PBE0-D3(BJ)": 1.967}, {"member": "Se(tBu)2", "PBE0-D3(BJ)": 1.99}, {"member": "Te(tBu)2", "PBE0-D3(BJ)": 2.193}]}]}